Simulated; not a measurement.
{"formula": "Au4Zn8Ga", "space_group": "Pmm2", "property": "orbital make-up of the electronic states", "method": {"name": "r²SCAN, with Löwdin's projections of the states", "program": "our DFT code", "known_error": "In our tests on 61 crystals, our DFT code and VASP agreed within 0.05 eV on a centre and 1 point on a share nine times in ten, but another choice of orbitals often changes a share by 10 to 60% of itself, and typically moves a centre by 0.1 eV, or by 0.3 for an early metal's d and 0.7 for a metal's p."}, "notes": ["Our DFT code projects the states on free atoms' orbitals, made orthogonal by Löwdin's method, and our own script averages over energy, so counts and shares are approximate.", "A shell's centre is the mean energy of the middle 80% of its filled states, over all its element's atoms, and its marks are the means around their 10% and 90% points. Its count includes its share of the bonds, so a formally empty shell has one too.", "In our tests against measurement (in arXiv:1505.05245 and arXiv:2007.11150), r²SCAN put the d states of Zn and Cd 1.6 to 3.2 eV too high.", "Energies are from the Fermi level, and states are counted down to −12 eV, or −17 for Zn 3d, Ga 4s and Ga 4p. A shell may have gaps between its marks, so its centre is a mean and needn't be a level. Weight in a distant band can pull a mark far out, and the centre too.", "Densities of states are of both spins, and are converged to about 5%, except beside narrow peaks and in dips. Those at the Fermi level are averaged over about 0.1 eV, so beside a steep edge they take in its tail.", "These states are calculated without spin–orbit coupling, which would split Au 5d."], "caution": "Some of these results are doubtful; see the notes after them.", "structure": {"cell": {"a": 2.749, "b": 4.273, "c": 18.427}, "sites": [["Au", "1a", 0, 0, 0], ["Au", "1b", 0, 0.5, 0.1807], ["Au", "1c", 0.5, 0, 0.4816], ["Au", "1d", 0.5, 0.5, 0.6745], ["Zn", "1a", 0, 0, 0.3425], ["Zn", "1a", 0, 0, 0.6023], ["Zn", "1b", 0, 0.5, 0.4396], ["Zn", "1b", 0, 0.5, 0.9004], ["Zn", "1c", 0.5, 0, 0.1425], ["Zn", "1c", 0.5, 0, 0.866], ["Zn", "1d", 0.5, 0.5, 0.0461], ["Zn", "1d", 0.5, 0.5, 0.307], ["Ga", "1a", 0, 0, 0.7446]], "relaxed_in": "r²SCAN", "starting_structure": "a calculated one from the Alexandria database"}, "values": {"filled_shells": {"Au 5d": {"electrons_per_atom": 9.7, "centre_eV": -5.13, "lower_mark_eV": -7.2, "upper_mark_eV": -3.6}, "Zn 3d": {"electrons_per_atom": 10.0, "centre_eV": -7.75, "lower_mark_eV": -8.3, "upper_mark_eV": -7.0}, "Ga 4s": {"electrons_per_atom": 1.4, "centre_eV": -6.59, "lower_mark_eV": -10.0, "upper_mark_eV": -1.6}, "Ga 4p": {"electrons_per_atom": 2.6, "centre_eV": -4.05, "lower_mark_eV": -8.3, "upper_mark_eV": -0.8}}, "states_at_the_fermi_level_per_eV_per_atom": 0.26, "mean_states_per_eV_per_atom_in_ranges_from_the_fermi_level": {"−1.5 to 0 eV": 0.29, "−0.3 to 0 eV": 0.29, "0 to 0.3 eV": 0.26, "0 to 1.5 eV": 0.26}, "shares_at_the_fermi_level_percent": {"Ga 4p": 9, "Au 5d": 9, "Ga 4s": 3, "Zn 3d": 1, "the rest": 78}, "states_at_the_fermi_level_per_eV_per_atom_of_its_element": {"Au 5d": 0.073, "Zn 3d": 0.005, "Ga 4s": 0.11, "Ga 4p": 0.3}}, "ground_state": {"method": "r²SCAN", "program": "our DFT code", "energy_above_hull_meV_per_atom": 105, "magnetic_order": "none"}, "notes_on_the_results": {"notes": ["Within 1.5 eV of the Fermi level the density of states, per eV and atom and averaged over about 0.1 eV, is highest (0.33) at −1.35 eV. Within 1.5 eV of the Fermi level it is lowest (0.22) at +1.35 eV.", "The rest of the states lies in shells that aren't named, such as most elements' outer s, or in no orbital, as between the atoms. At the Fermi level it is so large that the named shells are a poor description. Most metals' empty p shells aren't projected on, so their neighbours' counts and shares take in part of that weight."]}, "run_times": {"this_property": ["Our DFT code, r²SCAN single point with density of states (13 atoms, 312 k-points, 1,440-point k-mesh for the density of states): 2.4 min on 16 vCPUs (Intel Xeon)."]}}